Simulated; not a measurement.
{"material": "amorphous SiO₂/largely crystalline HfO₂ with an oxide layer of 50% Dy and 50% Nb", "family": "dipole layers between amorphous silica and largely crystalline hafnia", "design": {"dopant": "Dy", "codopant": "Nb", "share": 50}, "added_cations_1e14_per_cm2": {"Dy": 3.63, "Nb": 3.63}, "method": "Learned potentials made this structure. NEP89 quenched the two films, and PET-MAD relaxed them, and then, with every mass set to 25 u, melted the middle of the stack at 5000 K, held it at 3200 K for 4.5 ps, cooled it to 1400 K in 9 ps and then to 100 K, and relaxed it. r²SCAN in our DFT code at 500 eV (PAW, Γ point, dipole correction) then relaxed it for up to 12 steps, towards 0.12 eV/Å. Atoms tagged 0 stayed where the potentials put them, and those tagged 2 moved as one body. The undoped stacks' and crystalline oxides' values were calculated beforehand in our DFT code, with the same PAW files. A threshold shift is the vacuum step of a blank, which is the same stack with a layer of HfO₂, less this stack's. The learned potential is poor for open 4f shells, so it melted Y in place of Dy, and only the DFT relaxation tells the two apart. There Dy is trivalent, with its 4f electrons held in the core, so their levels are left out of the gap.", "check_against_measurements": "This method missed its check: for six elements, differences between mean shifts were 0.32 V off, where 0.25 was allowed and predicting no change gives 0.44. That supports a large change's direction, and not its size. The other quantities are unchecked. Measured with Dy alone, in other stacks: about −0.25 V from a 1 nm cap, of which an unknown share reached the interface (Van Elshocht et al., Journal of Vacuum Science and Technology B 27, 209, 2009). No measured shift was compared for Nb.", "limits": "There is no silicon channel, gate metal or fixed charge, and the layer was put at the interface by hand. The potentials have no explicit long-range electrostatics. PET-MAD's energies favour large dipoles more than r²SCAN's do, so it probably exaggerates differences between layers. The slab's free faces can set its gap. The melt's height is fixed by an assumed volume for each oxide, which the added thickness mostly repeats.", "note": "This is one small glass. Its step scatters from glass to glass by 0.6 to 1.2 V, depending on the layer, so only the mean of many is a prediction. A state's shares are as our DFT code divides it among the atoms, and another division would give other shares.", "caution": "Some of these results are doubtful; see the notes after them.", "zero_of_the_shifts": "The blank only adds HfO₂ to HfO₂, which should shift nothing, yet its vacuum step lies 0.26 ± 0.05 V from that of the stack with no layer, for an unknown cause. So the zero of these shifts is unsure by about that much, and those from the blank were mostly more negative than the measured ones.", "threshold_shift_of_all_cells_V": {"mean": -0.308, "standard_error": 0.074, "cells": 126, "mean_from_the_stack_with_no_layer": -0.041}, "r2SCAN": {"vacuum_step_hafnia_less_silica_eV": -2.22, "slab_gap_eV": 3.282, "highest_filled_state_shares": {"O": 0.94, "Si": 0.0, "Hf": 0.04, "Dy": 0.01, "Nb": 0.0}, "lowest_empty_state_shares": {"O": 0.33, "Si": 0.01, "Hf": 0.01, "Dy": 0.02, "Nb": 0.63}, "threshold_shift_V": 0.991, "largest_force_left_eV_per_angstrom": 0.37, "dopants": {"Dy": {"effective_coordination_number": 5.25, "oxygen_bond_angstrom": 2.253, "share_of_its_oxygens_on_Si": 0.25, "share_of_its_oxygens_on_Hf": 0.45}, "Nb": {"effective_coordination_number": 4.83, "oxygen_bond_angstrom": 1.925, "share_of_its_oxygens_on_Si": 0.28, "share_of_its_oxygens_on_Hf": 0.33}}, "Si_O_Si_bridges": 45, "oxygens_on_one_Si": 7, "O_O_bonds": 0}, "structure_from_the_learned_potentials": {"cell_angstrom": [10.5, 10.5, 30.0], "elements": "O Si O O Si Si O O O O O Si O Si O Si O O Si O O O O Si Si O Si O Si O Si O O O Si Si O O Si O O O Si O Si O Si Si Si O O O Si Si O O O Si O O O O O O O Si O O O O O O O O O Hf Hf O O O O O O O O Hf O O O O O O O Hf O O O O O O Hf Hf O O O O Hf O Hf Hf O O O Hf Hf O O O O Hf O O O Hf O Hf O O O Hf Hf Hf O Hf O Hf O Hf Hf Hf Hf O O Hf Dy Nb Dy O O O O Dy O O O O Dy Nb O O O O O O Nb O Nb O", "tags": "100000110010011000101101101111001010101110010001001100001110001000001010212211122222122112221212211112211111122111121221112122222222221111221111111111111111111111111111", "positions_angstrom": [[8.367, 9.398, 9.829], [5.124, 1.172, 6.452], [5.323, 3.706, 8.79], [8.865, 1.651, 6.155], [7.66, 2.62, 6.674], [10.136, 1.412, 7.125], [7.823, 1.871, 12.406], [3.572, 0.314, 11.002], [8.237, 4.099, 6.422], [4.528, 6.225, 8.796], [10.219, 6.654, 12.828], [8.641, 9.618, 8.282], [7.549, 8.554, 5.431], [3.625, 1.116, 12.497], [3.089, 2.642, 12.18], [0.167, 6.698, 8.816], [8.772, 8.165, 7.58], [3.753, 8.69, 9.257], [2.875, 10.006, 9.716], [9.89, 0.076, 8.004], [1.198, 3.025, 10.315], [5.234, 1.26, 12.829], [0.75, 8.021, 8.02], [9.674, 7.65, 11.685], [0.377, 10.412, 11.271], [2.434, 0.303, 8.316], [7.267, 8.75, 10.832], [8.047, 7.618, 11.683], [2.318, 3.715, 11.241], [3.333, 4.419, 10.212], [5.025, 7.752, 8.841], [9.002, 6.321, 5.612], [6.161, 1.746, 10.465], [10.246, 2.674, 8.154], [8.622, 3.254, 12.106], [6.013, 2.256, 8.987], [10.038, 9.194, 11.952], [3.163, 4.462, 7.393], [10.266, 2.501, 9.813], [1.625, 4.812, 12.253], [6.752, 9.972, 11.744], [3.552, 1.296, 6.072], [1.809, 5.321, 7.091], [7.799, 4.626, 12.452], [9.44, 5.14, 6.64], [1.423, 5.681, 8.644], [2.34, 0.419, 6.706], [7.538, 4.978, 14.025], [8.935, 7.883, 5.972], [7.305, 10.165, 7.558], [1.449, 9.599, 10.354], [9.904, 3.33, 13.129], [4.047, 4.688, 8.785], [1.264, 8.144, 6.471], [5.156, 1.198, 8.09], [0.493, 4.634, 6.37], [6.131, 8.001, 9.985], [6.516, 1.069, 11.883], [9.102, 3.37, 10.557], [9.471, 5.82, 8.118], [0.996, 1.225, 6.3], [10.416, 8.448, 5.567], [6.628, 6.374, 14.215], [2.024, 6.709, 6.224], [6.22, 2.295, 5.962], [6.49, 9.203, 6.509], [7.465, 2.416, 8.278], [5.609, 8.139, 7.365], [10.274, 7.075, 10.301], [2.268, 9.375, 6.184], [10.053, 0.981, 10.337], [5.518, 10.246, 5.775], [4.377, 4.997, 24.519], [3.27, 5.24, 20.213], [6.862, 10.245, 22.752], [8.337, 3.246, 24.139], [9.556, 6.691, 20.353], [5.446, 8.584, 21.018], [6.795, 3.733, 14.656], [1.612, 3.242, 22.753], [4.38, 8.494, 24.516], [6.859, 3.247, 22.756], [9.584, 3.254, 22.551], [4.38, 1.496, 24.516], [0.303, 5.042, 20.953], [5.747, 4.997, 23.046], [4.337, 10.248, 22.559], [5.707, 9.893, 18.753], [8.114, 1.263, 20.366], [1.612, 6.742, 22.755], [1.937, 1.49, 24.566], [9.632, 1.498, 24.505], [5.329, 1.472, 20.708], [0.498, 4.993, 23.038], [3.674, 1.015, 18.598], [7.191, 8.497, 24.567], [1.936, 4.99, 24.568], [0.181, 1.475, 20.891], [3.273, 8.077, 19.695], [2.244, 10.275, 20.19], [1.635, 1.317, 18.963], [0.501, 8.492, 23.036], [4.333, 6.748, 22.561], [2.475, 2.916, 19.937], [0.124, 10.283, 18.934], [0.193, 3.206, 18.926], [6.615, 1.45, 18.786], [10.295, 8.572, 17.046], [7.153, 8.458, 18.441], [0.502, 1.492, 23.035], [7.192, 1.495, 24.566], [9.702, 0.224, 15.157], [4.271, 5.476, 15.565], [9.41, 10.23, 20.518], [4.335, 3.359, 20.406], [1.937, 8.494, 24.567], [3.419, 2.923, 16.114], [6.861, 6.745, 22.757], [1.614, 10.243, 22.75], [1.509, 4.719, 19.383], [5.442, 3.393, 18.735], [2.089, 4.939, 17.493], [9.63, 4.998, 24.512], [9.291, 3.053, 20.349], [9.632, 8.494, 24.507], [8.338, 6.744, 24.14], [4.332, 3.251, 22.561], [9.585, 6.747, 22.551], [7.19, 4.995, 24.569], [3.082, 3.242, 24.145], [8.338, 10.244, 24.137], [5.749, 1.495, 23.045], [9.588, 10.246, 22.551], [3.084, 10.242, 24.143], [0.228, 8.441, 20.881], [6.972, 4.971, 19.072], [2.393, 9.435, 17.445], [4.561, 6.821, 20.46], [3.084, 6.742, 24.145], [5.75, 8.496, 23.044], [4.231, 10.138, 20.28], [8.35, 4.927, 20.577], [3.066, 0.626, 13.962], [1.486, 8.628, 18.949], [1.014, 1.414, 14.407], [0.312, 5.039, 13.642], [9.609, 6.573, 16.601], [8.502, 6.397, 18.553], [1.4, 3.581, 14.624], [1.015, 5.923, 15.216], [0.812, 1.198, 16.981], [4.178, 10.396, 16.731], [5.685, 4.964, 20.852], [0.957, 0.796, 12.442], [6.509, 5.273, 17.02], [8.3, 8.516, 20.086], [5.558, 3.367, 16.275], [5.896, 6.744, 15.904], [8.972, 5.325, 14.796], [4.972, 8.293, 16.241], [5.974, 1.354, 16.909], [7.541, 7.712, 16.565], [5.922, 6.886, 18.965], [0.607, 6.658, 18.922], [2.606, 4.555, 15.797], [7.908, 3.136, 18.721], [9.849, 10.395, 16.914], [8.15, 10.435, 17.94]]}, "structure_after_r2SCAN": {"cell_angstrom": [10.5, 10.5, 30.0], "elements": "O Si O O Si Si O O O O O Si O Si O Si O O Si O O O O Si Si O Si O Si O Si O O O Si Si O O Si O O O Si O Si O Si Si Si O O O Si Si O O O Si O O O O O O O Si O O O O O O O O O Hf Hf O O O O O O O O Hf O O O O O O O Hf O O O O O O Hf Hf O O O O Hf O Hf Hf O O O Hf Hf O O O O Hf O O O Hf O Hf O O O Hf Hf Hf O Hf O Hf O Hf Hf Hf Hf O O Hf Dy Nb Dy O O O O Dy O O O O Dy Nb O O O O O O Nb O Nb O", "tags": "100000110010011000101101101111001010101110010001001100001110001000001010212211122222122112221212211112211111122111121221112122222222221111221111111111111111111111111111", "positions_angstrom": [[8.359, 9.461, 9.841], [5.124, 1.172, 6.452], [5.323, 3.706, 8.79], [8.865, 1.651, 6.155], [7.66, 2.62, 6.674], [10.136, 1.412, 7.125], [7.687, 1.837, 12.41], [3.565, 0.353, 10.918], [8.237, 4.099, 6.422], [4.528, 6.225, 8.796], [10.18, 6.715, 12.852], [8.641, 9.618, 8.282], [7.549, 8.554, 5.431], [3.363, 1.062, 12.473], [2.959, 2.676, 12.247], [0.167, 6.698, 8.816], [8.772, 8.165, 7.58], [3.753, 8.69, 9.257], [2.904, 9.999, 9.674], [9.89, 0.076, 8.004], [1.244, 3.008, 10.232], [5.036, 1.207, 12.8], [0.75, 8.021, 8.02], [9.688, 7.705, 11.688], [0.571, 10.323, 11.251], [2.434, 0.303, 8.316], [7.245, 8.794, 10.82], [8.069, 7.725, 11.704], [2.291, 3.731, 11.208], [3.358, 4.424, 10.233], [5.025, 7.752, 8.841], [9.002, 6.321, 5.612], [6.093, 1.77, 10.471], [10.246, 2.674, 8.154], [8.614, 3.102, 12.026], [6.013, 2.256, 8.987], [10.155, 9.226, 12.002], [3.163, 4.462, 7.393], [10.324, 2.434, 9.786], [1.465, 4.832, 12.113], [6.637, 9.971, 11.728], [3.552, 1.296, 6.072], [1.809, 5.321, 7.091], [8.01, 4.614, 12.246], [9.44, 5.14, 6.64], [1.423, 5.681, 8.644], [2.34, 0.419, 6.706], [7.462, 4.974, 13.738], [8.935, 7.883, 5.972], [7.305, 10.165, 7.558], [1.515, 9.454, 10.294], [9.928, 3.108, 13.025], [4.047, 4.688, 8.785], [1.264, 8.144, 6.471], [5.156, 1.198, 8.09], [0.493, 4.634, 6.37], [6.148, 7.988, 9.972], [6.344, 1.06, 11.889], [9.085, 3.191, 10.486], [9.471, 5.82, 8.118], [0.996, 1.225, 6.3], [10.416, 8.448, 5.567], [6.645, 6.413, 13.835], [2.024, 6.709, 6.224], [6.22, 2.295, 5.962], [6.49, 9.203, 6.509], [7.465, 2.416, 8.278], [5.609, 8.139, 7.365], [10.252, 7.108, 10.297], [2.268, 9.375, 6.184], [10.236, 0.936, 10.418], [5.518, 10.246, 5.775], [4.291, 4.99, 24.046], [3.141, 5.207, 19.947], [6.776, 10.239, 22.278], [8.25, 3.239, 23.665], [9.445, 6.712, 19.913], [5.363, 8.548, 20.54], [6.552, 3.766, 14.178], [1.526, 3.236, 22.279], [4.293, 8.488, 24.042], [6.773, 3.24, 22.283], [9.498, 3.248, 22.078], [4.294, 1.489, 24.043], [0.243, 5.079, 20.481], [5.661, 4.99, 22.573], [4.251, 10.241, 22.086], [5.647, 9.919, 18.355], [8.04, 1.281, 19.914], [1.526, 6.736, 22.282], [1.851, 1.484, 24.093], [9.546, 1.491, 24.031], [5.208, 1.468, 20.25], [0.412, 4.986, 22.564], [3.571, 0.952, 18.09], [7.105, 8.49, 24.094], [1.85, 4.984, 24.094], [0.115, 1.489, 20.394], [3.154, 8.071, 19.286], [2.146, 10.277, 19.716], [1.586, 1.306, 18.477], [0.415, 8.485, 22.562], [4.247, 6.741, 22.087], [2.418, 2.94, 19.374], [0.04, 10.257, 18.434], [0.122, 3.292, 18.41], [6.5, 1.427, 18.311], [10.148, 8.64, 16.434], [7.018, 8.442, 18.069], [0.416, 1.485, 22.562], [7.106, 1.488, 24.093], [9.55, 0.441, 14.755], [4.206, 5.612, 15.054], [9.333, 10.249, 20.039], [4.246, 3.368, 19.953], [1.851, 8.487, 24.093], [3.222, 3.207, 16.012], [6.775, 6.739, 22.283], [1.528, 10.237, 22.276], [1.452, 4.752, 18.93], [5.359, 3.384, 18.286], [2.386, 5.47, 17.296], [9.544, 4.992, 24.039], [9.216, 3.062, 19.843], [9.546, 8.488, 24.034], [8.252, 6.737, 23.666], [4.246, 3.244, 22.088], [9.498, 6.74, 22.077], [7.104, 4.989, 24.096], [2.996, 3.235, 23.672], [8.252, 10.238, 23.663], [5.663, 1.488, 22.571], [9.502, 10.24, 22.077], [2.998, 10.235, 23.669], [0.15, 8.439, 20.42], [6.872, 4.958, 18.609], [2.316, 9.324, 16.97], [4.44, 6.802, 19.991], [2.998, 6.735, 23.672], [5.664, 8.49, 22.571], [4.135, 10.121, 19.8], [8.278, 4.908, 20.105], [3.049, 0.721, 14.136], [1.404, 8.606, 18.478], [0.924, 1.601, 14.267], [0.154, 4.984, 13.506], [9.483, 6.622, 16.28], [8.312, 6.473, 18.184], [1.292, 3.725, 14.533], [0.861, 5.976, 15.072], [0.769, 1.182, 16.531], [3.986, 10.417, 16.084], [5.61, 4.967, 20.373], [1.444, 0.61, 12.355], [6.419, 5.272, 16.562], [8.21, 8.544, 19.685], [5.391, 3.375, 15.861], [5.821, 6.811, 15.479], [8.854, 5.181, 14.626], [4.9, 8.364, 15.732], [5.854, 1.361, 16.454], [7.434, 7.753, 16.188], [5.744, 6.871, 18.455], [0.395, 6.678, 18.407], [2.553, 4.87, 15.576], [7.827, 3.136, 18.246], [9.709, 10.428, 16.466], [8.054, 10.445, 17.529]]}, "notes_on_the_results": {"known_limit": "Where our DFT code holds a lanthanide's 4f shell in the core, it uses pslibrary's PAW files with an added f projector. That projector was set by agreement with VASP, so a repeat in VASP isn't wholly independent. "}, "run_times": ["melt and quench of 2 cells with the learned potential PET-MAD, 64 runs (168 atoms): 1,987 to 5,715 s each on 4 vCPUs (AMD EPYC, Intel Xeon).", "r²SCAN relaxation in our DFT code, 127 runs (168 atoms): 121 to 622 s each on 16 vCPUs (AMD EPYC, Intel Xeon).", "HSE06 single point in our DFT code, 4 runs (168 atoms): 424 to 1,151 s each on 16 vCPUs (AMD EPYC, Intel Xeon)."]}